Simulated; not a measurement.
{"formula": "Ti2AlC", "space_group": "R-3m", "property": "vacancy", "of": {"defect": "Al vacancy", "charge": 0}, "method": {"name": "r²SCAN supercell, relaxed in a fixed cell", "program": "dft", "known_error": "In 25 pure metals the vacancy's energy was 0.3 eV from the measured one on average and up to 1.1 eV off; no alloy or metallic compound was checked, and of magnetic compounds only two oxides, whose O vacancies were 0.3 and 0.9 eV too high."}, "notes": ["It is in a supercell of 64 atoms that repeats every 9.9 Å.", "In the compound the chemical potential of Al is at most its element's, and wherever it is lower, the vacancy costs less by as much."], "caution": "The crystal's structure or ground state is in some doubt; see the notes after the results.", "values": {"formation_energy_with_its_atom_put_in_its_element_eV": 2.24, "the_same_with_no_atom_moved_eV": 2.36, "element_as": "fcc Al (space group Fm-3m)", "change_of_net_moment_muB": 0.0}, "structure": {"cell": {"a": 3.056, "c": 20.656}, "sites": [["Ti", "6c", 0, 0, 0.2221], ["Al", "3a", 0, 0, 0], ["C", "3b", 0, 0, 0.5]], "relaxed_in": "r²SCAN", "starting_structure": "a calculated one from the Alexandria database"}, "ground_state": {"method": "r²SCAN", "program": "dft", "energy_above_hull_meV_per_atom": 47, "magnetic_order": "none"}, "notes_on_the_results": {"notes": ["Relaxing moves the nearest atoms: 6 Ti by under 0.01 Å; 6 Al by 0.08 Å outwards.", "A learned potential (PET-OMat) gave DFT its first guess, and found no other low minimum by pushing the atoms around this vacancy.", "The remaining notes are on the crystal's structure and ground state.", "The crystal lies 47 meV per atom above another structure of this formula, one from the Materials Project in space group P6_3/mmc."]}, "run_times": {"this_property": ["The learned potential PET-OMat, relaxations of a supercell with a vacancy (63 atoms, 1 defect position): 39 s on 16 vCPUs (AMD EPYC).", "r²SCAN relaxation in a fixed cell, 2 runs (3×3×3 k-mesh, 4 steps): 17 s (64 atoms) and 19 s (63 atoms) on 16 vCPUs (AMD EPYC).", "r²SCAN single point, 5 runs: from 15 s (4 atoms, 2,800 k-points) to 42 s (63 atoms, 175 k-points) on 16 vCPUs (AMD EPYC), summing to 2.2 min.", "r²SCAN single point (4 atoms, 432 k-points): 5 s on 4 vCPUs (AMD EPYC).", "Together these used 56 vCPU-minutes.", "Its runs, timed or not, include those on the perfect crystal, but not any shared ones behind its element's energy."]}}